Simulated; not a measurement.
{"formula": "LaAg10Zn2", "space_group": "Fmmm", "property": "plasma frequency and Fermi velocity", "method": {"name": "r²SCAN", "program": "The DFT code and BoltzTraP2 26.3.1", "known_error": "In our tests on 28 metals, its plasma frequencies missed the measured ones by 13% in the median and were mostly too high, most of all in the magnets Fe and FeSn, at 1.7 and 2.6 times the measured."}, "notes": ["BoltzTraP2 interpolated the bands from 2835 irreducible k-points. The sums over the Fermi surface are at 300 K, without spin–orbit coupling. The plasma frequency is Drude's, unscreened. All electrons are taken to have one mean free path λ, which isn't calculated. Correlations that make electrons heavier are left out."], "values": {"plasma_frequency_eV": 4.6, "rms_fermi_velocity_1e5_m_per_s": 6.42, "resistivity_times_mean_free_path_1e-16_ohm_m2": 16.0, "lowest_plasma_frequency_eV": 4.05, "highest_plasma_frequency_eV": 5.2, "resistivity_times_mean_free_path_along_best_axis_1e-16_ohm_m2": 13.2, "resistivity_times_mean_free_path_along_worst_axis_1e-16_ohm_m2": 19.5}, "structure": {"cell": {"a": 5.358, "b": 13.32, "c": 13.475}, "sites": [["La", "4a", 0, 0, 0], ["Ag", "8e", 0.25, 0.25, 0], ["Ag", "16m", 0, 0.107, 0.3867], ["Ag", "16m", 0, 0.1726, 0.1784], ["Zn", "8d", 0.25, 0, 0.25]], "relaxed_in": "r²SCAN", "starting_structure": "a calculated one from the Alexandria database"}, "ground_state": {"method": "r²SCAN", "program": "dft", "energy_above_hull_meV_per_atom": 16, "magnetic_order": "none"}, "notes_on_the_results": {"notes": ["The plasma frequency is 5.20 eV along b, 4.48 along c and 4.05 along a, with a root mean square of 4.60. On their own k-mesh, these sums have 0.36 states per eV and atom at the Fermi level.", "The resistivity times λ is 13.2 × 10⁻¹⁶ Ω m² along b, 16.7 along c and 19.5 along a, with a harmonic mean of 16.0."]}, "run_times": {"this_property": ["r²SCAN single point with band energies, 13 runs (13 atoms, 180 k-points): from 11 s (bands at 69 k-points) to 43 s (bands at 709 k-points) on 16 vCPUs (AMD EPYC), summing to 7.2 min.", "BoltzTraP2, band interpolation and Boltzmann transport, 5 runs (13 atoms): from 5 s (6 bands, 69 irreducible k-points) to 48 s (7 bands, 2,835 irreducible k-points) on 4 vCPUs (Intel Xeon), summing to 82 s.", "Together these used 2.0 vCPU-hours."]}}